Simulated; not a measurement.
{"formula": "Sc2FeAl3", "space_group": "P6_3/mmc", "property": "magnetic moments under pressure", "method": {"name": "r²SCAN, from cells of slightly less and more volume with the shape and atoms relaxed, at 0 K", "program": "dft", "known_error": "In our tests of r²SCAN on three strongly magnetic metals, the net moment's fall with pressure was within 12% of the measured one in two of them, but three times too small in YFe₂, and in 29 crystals whose d ln m/d ln V was 1 or more, another meta-GGA found no magnetic order in half, and typically differed by a factor of two in the rest."}, "notes": ["The remaining notes are on the crystal's structure and ground state.", "r²SCAN can give a metal moments that are too large, or that the real one lacks, and can choose the wrong order."], "caution": "Some of these results are doubtful; see the notes after them.", "values": {"log_moment_slope_with_log_volume": 0.99, "hydrostatic_bulk_modulus_GPa": 96.6}, "structure": {"cell": {"a": 5.311, "c": 8.407}, "sites": [["Sc", "4f", "1/3", "2/3", 0.0575], ["Fe", "2a", 0, 0, 0], ["Al", "6h", 0.8341, 0.6682, 0.25]], "relaxed_in": "r²SCAN", "starting_structure": "a calculated one from the Open Quantum Materials Database"}, "ground_state": {"method": "r²SCAN", "program": "dft", "energy_above_hull_meV_per_atom": 0, "magnetic_order": "antiferromagnetic"}, "notes_on_the_results": {"notes": ["With 2% less and more volume (steps of 0.02 in ln V), and the shape and atoms relaxed, in the same magnetic order, the pressure changes by +2.00 and −1.86 GPa, which is a bulk modulus of 96.6 GPa. Each 1% of volume changes a by 0.34% and c by 0.32%.", "The integral of the spin density's size, which is 0.57 μB per atom, changes by −2.06% when squeezed and by +1.91% when stretched, so d ln m/d ln V is 0.99.", "Its elastic constants didn't settle whether the structure is mechanically stable, and these results are for it with its symmetry kept.", "The remaining notes are on the crystal's structure and ground state.", "In its magnetic order, a distortion strains the crystal by up to 0.2% and shifts atoms by up to 0.01 Å, which is averaged out in the structure that is given."]}, "run_times": {"this_property": ["r²SCAN relaxation in a fixed cell, 6 runs (24 atoms, 224 k-points, spin-polarised): from 26 s to 2.2 min (both of those: 3 steps) on 16 vCPUs, summing to 5.8 min."]}}